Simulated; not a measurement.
{"series": "Core levels after a step on amorphous SiO₂ with 4.1 OH per nm²: SiHCl₃ loses one Cl after another, the first as it arrives from the gas", "what_changes": "the number of ligands already lost", "about": "These values are gathered from the members' own records, and the series may have further members that aren't given here. A pair of members is compared in the methods that have both. The methods disagree on it if two put it in opposite orders, each by more than any stated margin, and it's otherwise too close to tell if one is within that margin. Signs are counted likewise. A percentage is null where the mean size is within the margin. Agreement between methods doesn't show that they're right.", "quantities": [{"quantity": "Si 2p3/2 binding energy from the clean face's vacuum level, in eV", "methods_and_checks": ["Plane-wave PAW DFT in VASP 6.6.1, as the difference of total energies with and without a core hole, corrected on a surface for the hole's periodic images. Each functional takes the same structure, which r²SCAN+rVV10 in our DFT code relaxed, mostly from a learned potential's proposal. Each element's binding energies are tied to one measured line, so the functionals' agreement on their size shows little, and it's their changes between members that test them. The runs have a frozen core, and on our test molecules r²SCAN's 2p shifts of Al, Si, P and S were on average 6 to 7% larger than all-electron PySCF's, by up to 0.6 eV, and some metals' were off by as large a share or more. A small shift whose initial- and final-state parts nearly cancel can be off by a larger one. A member with unlike atoms of an element gives the sort that its note names. Unless the quantity names an element, that atom can be of another element from one member to the next, as the one that binds comes first. Outside metals each face has its own zero, its vacuum level, so a change of binding energy between faces includes that of their potentials, and spectra wouldn't show it as it stands. Members can differ in their site and coverage, and their own records have the known errors."], "members": [{"member": "0", "note": "2p3/2 of Si in Cl2HSi, bonded to H and 2 Cl, and to O of the surface; its sort is unchecked against measurements", "r²SCAN": 109.06, "HSE06": 109.12, "PBEsol": 108.85}, {"member": "1", "note": "2p3/2 of Si in ClHSi, bonded to H and Cl, and to 2 O of the surface; its sort is unchecked against measurements", "r²SCAN": 108.73, "HSE06": 108.79, "PBEsol": 108.52}, {"member": "2", "note": "2p3/2 of Si in SiH, bonded to H, and to 3 O of the surface; its sort is unchecked against measurements", "r²SCAN": 108.73, "HSE06": 108.78, "PBEsol": 108.52}], "agreement": {"margin": 0.1, "all methods": {"on_each_member's_sign": {"agree": 3, "disagree": 0}, "on_each_pair's_order": {"agree": 2, "disagree": 0, "too_close_to_tell": 1}}, "HSE06 against r²SCAN": {"on_each_member's_sign": {"agree": 3, "disagree": 0}, "on_each_pair's_order": {"agree": 2, "disagree": 0, "too_close_to_tell": 1}, "mean_difference": 0.0567, "mean_absolute_difference_as_percent_of_the_mean_size": 0.1, "mean_absolute_difference_in_changes_between_members_as_percent_of_their_mean_size": 3.0}, "PBEsol against r²SCAN": {"on_each_member's_sign": {"agree": 3, "disagree": 0}, "on_each_pair's_order": {"agree": 2, "disagree": 0, "too_close_to_tell": 1}, "mean_difference": -0.21, "mean_absolute_difference_as_percent_of_the_mean_size": 0.2, "mean_absolute_difference_in_changes_between_members_as_percent_of_their_mean_size": 0.0}}}, {"quantity": "Cl 2p3/2 binding energy from the clean face's vacuum level, in eV", "methods_and_checks": ["Plane-wave PAW DFT in VASP 6.6.1, as the difference of total energies with and without a core hole, corrected on a surface for the hole's periodic images. Each functional takes the same structure, which r²SCAN+rVV10 in our DFT code relaxed, mostly from a learned potential's proposal. Each element's binding energies are tied to one measured line, so the functionals' agreement on their size shows little, and it's their changes between members that test them. The runs have a frozen core, and on our test molecules r²SCAN's 2p shifts of Al, Si, P and S were on average 6 to 7% larger than all-electron PySCF's, by up to 0.6 eV, and some metals' were off by as large a share or more. A small shift whose initial- and final-state parts nearly cancel can be off by a larger one. A member with unlike atoms of an element gives the sort that its note names. Unless the quantity names an element, that atom can be of another element from one member to the next, as the one that binds comes first. Outside metals each face has its own zero, its vacuum level, so a change of binding energy between faces includes that of their potentials, and spectra wouldn't show it as it stands. Members can differ in their site and coverage, and their own records have the known errors."], "members": [{"member": "0", "note": "2p3/2 of Cl in Cl2HSi, bonded to Si; its sort is unchecked against measurements", "r²SCAN": 206.16, "HSE06": 206.15, "PBEsol": 206.1}, {"member": "1", "note": "2p3/2 of Cl in ClHSi, bonded to Si; its sort is unchecked against measurements", "r²SCAN": 205.98, "HSE06": 205.97, "PBEsol": 205.92}], "agreement": {"margin": 0.1, "all methods": {"on_each_member's_sign": {"agree": 2, "disagree": 0}, "on_each_pair's_order": {"agree": 1, "disagree": 0}}, "HSE06 against r²SCAN": {"on_each_member's_sign": {"agree": 2, "disagree": 0}, "on_each_pair's_order": {"agree": 1, "disagree": 0}, "mean_difference": -0.01, "mean_absolute_difference_as_percent_of_the_mean_size": 0.0, "mean_absolute_difference_in_changes_between_members_as_percent_of_their_mean_size": 0.0}, "PBEsol against r²SCAN": {"on_each_member's_sign": {"agree": 2, "disagree": 0}, "on_each_pair's_order": {"agree": 1, "disagree": 0}, "mean_difference": -0.06, "mean_absolute_difference_as_percent_of_the_mean_size": 0.0, "mean_absolute_difference_in_changes_between_members_as_percent_of_their_mean_size": 0.0}}}, {"quantity": "shift from the substrate's own line, of a surface atom that the species has changed, in eV", "methods_and_checks": ["Plane-wave PAW DFT in VASP 6.6.1, as the difference of total energies with and without a core hole, corrected on a surface for the hole's periodic images. Each functional takes the same structure, which r²SCAN+rVV10 in our DFT code relaxed, mostly from a learned potential's proposal. Each element's binding energies are tied to one measured line, so the functionals' agreement on their size shows little, and it's their changes between members that test them. The runs have a frozen core, and on our test molecules r²SCAN's 2p shifts of Al, Si, P and S were on average 6 to 7% larger than all-electron PySCF's, by up to 0.6 eV, and some metals' were off by as large a share or more. A small shift whose initial- and final-state parts nearly cancel can be off by a larger one. A member with unlike atoms of an element gives the sort that its note names. Unless the quantity names an element, that atom can be of another element from one member to the next, as the one that binds comes first. Outside metals each face has its own zero, its vacuum level, so a change of binding energy between faces includes that of their potentials, and spectra wouldn't show it as it stands. Members can differ in their site and coverage, and their own records have the known errors."], "members": [{"member": "0", "note": "1s of surface O bonded to Si, and to Si of the species; its sort is unchecked against measurements", "r²SCAN": 0.31, "HSE06": 0.32, "PBEsol": 0.33}, {"member": "1", "note": "1s of surface O bonded to Si, and to Si of the species; its sort is unchecked against measurements", "r²SCAN": 0.19, "HSE06": 0.21, "PBEsol": 0.21}, {"member": "2", "note": "1s of surface O bonded to Si, and to Si of the species; its sort is unchecked against measurements", "r²SCAN": 0.12, "HSE06": 0.14, "PBEsol": 0.14}], "agreement": {"margin": 0.1, "all methods": {"on_each_member's_sign": {"agree": 3, "disagree": 0}, "on_each_pair's_order": {"agree": 2, "disagree": 0, "too_close_to_tell": 1}}, "HSE06 against r²SCAN": {"on_each_member's_sign": {"agree": 3, "disagree": 0}, "on_each_pair's_order": {"agree": 2, "disagree": 0, "too_close_to_tell": 1}, "mean_difference": 0.0167, "mean_absolute_difference_as_percent_of_the_mean_size": 8.1, "mean_absolute_difference_in_changes_between_members_as_percent_of_their_mean_size": 5.3}, "PBEsol against r²SCAN": {"on_each_member's_sign": {"agree": 3, "disagree": 0}, "on_each_pair's_order": {"agree": 2, "disagree": 0, "too_close_to_tell": 1}, "mean_difference": 0.02, "mean_absolute_difference_as_percent_of_the_mean_size": 9.7, "mean_absolute_difference_in_changes_between_members_as_percent_of_their_mean_size": 0.0}}}]}